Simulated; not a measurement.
{"formula": "InSb2Se4Br", "space_group": "C2/m", "property": "an insulator's quasiparticle gap, with spin–orbit coupling", "method": {"name": "G₀W₀ with spin–orbit coupling, starting from the crystal as relaxed in r²SCAN+rVV10", "program": "dft", "run_in": "G₀W₀ with spin–orbit coupling", "as_run": ["G₀W₀ from r²SCAN, by the DFT code, on the structure that r²SCAN+rVV10 relaxed in the DFT code, with the screening's full dependence on frequency and without phonons. Each band edge is then moved as spin–orbit coupling moves it in r²SCAN."], "by_quantity": ["band gap, least direct gap: G₀W₀ from r²SCAN, plus r²SCAN's shift by spin–orbit coupling"], "in_general": "One step of many-body perturbation theory corrects the band edges, usually r²SCAN's. With elements beyond Ni, each then moves as spin–orbit coupling moves it in r²SCAN. Excitons and phonons are left out. On 23 heavy-atom crystals it missed measured gaps by 0.2 eV on average and 0.9 at worst, mostly too wide. Beyond those, CsF's was 0.8 too narrow. Copper's filled d levels make gaps about 1 eV too narrow, probably partly because our basis is incomplete. The DFT code calculates the quasiparticle levels, and r²SCAN's with and without the coupling. Our own scripts extrapolate the first in plane waves and k-points, interpolate them onto the crystal's denser bands, and add the coupling's effect.", "caveats": ["No parameter was fitted to measurement, but r²SCAN is G₀W₀'s usual start here because it came nearest to measured gaps in tests, which may have included this crystal."]}, "notes": ["G₀W₀ from r²SCAN, by the DFT code, on the structure that r²SCAN+rVV10 relaxed in the DFT code, with the screening's full dependence on frequency and without phonons. Each band edge is then moved as spin–orbit coupling moves it in r²SCAN."], "caution": "Some of these results are doubtful; see the notes after them.", "structure": {"cell": {"a": 20.929, "b": 4.005, "c": 12.056, "beta": 118.65}, "sites": [["In", "4i", 0.1636, 0, 0.4394], ["Sb", "4i", 0.2038, 0, 0.0933], ["Sb", "4i", 0.4523, 0, 0.2222], ["Se", "4i", 0.0381, 0, 0.2162], ["Se", "4i", 0.1798, 0, 0.8594], ["Se", "4i", 0.2877, 0, 0.6556], ["Se", "4i", 0.4015, 0, 0.9768], ["Br", "4i", 0.395, 0, 0.4669]], "relaxed_in": "r²SCAN+rVV10", "starting_structure": "a measured one from the Crystallography Open Database"}, "values": {"band_gap_by_G₀W₀_plus_r²SCAN's_shift_by_spin–orbit_coupling_in_eV": 1.64, "least_direct_gap_by_G₀W₀_plus_r²SCAN's_shift_by_spin–orbit_coupling_in_eV": 1.72, "excess_of_the_least_direct_gap_over_the_band_gap_by_G₀W₀_plus_r²SCAN's_shift_by_spin–orbit_coupling_in_eV": 0.08}, "notes_on_the_results": {"notes": ["Band gap in G₀W₀, with spin–orbit coupling: 1.64 eV, indirect, from a point near k = (0.46, 0, 0.08) to a point near k = (0.58, 0, −0.5). At their nearest, the two edges' k-points lie 0.27 Å⁻¹ apart. The least direct gap is 1.72 eV, at a point near k = (0.52, 0, 0.04). Here k is in the reciprocal axes of the conventional cell. Without the coupling the band gap is 1.70 eV. The steps and the error that follow are of that gap.", "In r²SCAN without rVV10, G₀W₀'s two edge states lie 1.30 eV apart. With bare exact exchange in place of r²SCAN's exchange and correlation they would lie 6.0 eV apart, so screening takes back 4.3 eV. The quasiparticles' weights Z are 0.76 at the top and 0.78 at the bottom.", "Convergence: 15 k-points, with the screening and the empty bands cut off at 100 eV, give an unconverged 1.61 eV. Extrapolating the mesh, from 3 and 15 points, changes that by −0.03 eV. Extrapolating the basis, by runs with harder PAW files and cutoffs of up to 260 eV on a coarser mesh, and by a remainder that is fitted to higher cutoffs in small cells, changes it by +0.12 eV. An edge lies between the mesh's points, where the correction is interpolated. The numerical error is about ±0.07 eV, mostly from the basis."], "on_the_method": {"caveats": ["An edge lies between the mesh's points, where the correction is interpolated. The numerical error is about ±0.07 eV, mostly from the basis."], "uncertainty_of_the_calculation": {"band gap": "0.07 eV"}}}, "run_times": {"this_calculation": ["G₀W₀@r²SCAN quasiparticle energies with their ground state, 2 runs (16 atoms, 3 k-points): 18 s (1,121 bands, 100 eV screening cutoff) and 71 s (1,227 bands, 105 eV screening cutoff) on 4 vCPUs.", "G₀W₀@r²SCAN quasiparticle energies with their ground state, 2 runs (16 atoms): 29 s (15 k-points, 1,121 bands, 100 eV screening cutoff) and 56 s (3 k-points, 2,278 bands, 165 eV screening cutoff) on 16 vCPUs.", "G₀W₀@r²SCAN quasiparticle energies with their ground state (16 atoms, 3 k-points, 4,365 bands, 260 eV screening cutoff): 1.7 min on 60 vCPUs (AMD EPYC).", "r²SCAN+rVV10 single point with band energies, 2 runs (16 atoms, 24 k-points): 15 s (bands at 3 k-points) and 16 s (bands at 4 k-points) on 4 vCPUs (Intel Xeon).", "r²SCAN single point (16 atoms, 24 k-points): 8 s on 4 vCPUs (AMD EPYC).", "r²SCAN single point (16 atoms, 81 k-points): 7 s on 16 vCPUs (AMD EPYC).", "r²SCAN single point with band energies, 2 runs (16 atoms, 24 k-points): 10 s (bands at 65 k-points) and 12 s (bands at 33 k-points) on 16 vCPUs.", "r²SCAN single point with band energies (16 atoms, 24 k-points, bands at 3 k-points): 15 s on 4 vCPUs (Intel Xeon).", "r²SCAN+SOC single point with band energies (16 atoms, 24 k-points, with a search for the band edges over many further k-points): 31 s on 16 vCPUs (AMD EPYC).", "Together these used 2.5 vCPU-hours."]}}